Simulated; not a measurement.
{"formula": "Fe3Ni12Al", "space_group": "P4/mmm", "property": "magnetic ground state among collinear orders", "method": {"name": "r²SCAN", "program": "dft", "known_error": "On metals of V to Ni other than oxides and halides in our tests, it told rightly whether a magnet has a net moment or is an antiferromagnet in 82 of 96, made strong magnets' net moments 14% too large on average, and gave moments to 13 of 22 that have no magnetic order. Its competing phases and elements may have used any of our builds. Put on one zero, their energies agreed within 0.13 meV per atom in nine of ten, but about one magnetic run in fifty ended in another state."}, "notes": ["The moments are spins alone, and a site's is that within a sphere whose radius is about 0.4 of its atom's shortest bond.", "A label such as Fe1 counts that element's sites, in the structure's order.", "Moments that are too large can reverse the polarisation's sign, as they do in iron.", "In our tests r²SCAN made most magnetic metals' net moments too large, a few by over half. A weak moment can be several times too large, and even a large one may not be real."], "caution": "Some of these results are doubtful; see the notes after them.", "structure": {"cell": {"a": 3.518, "c": 14.064}, "sites": [["Fe", "1a", 0, 0, 0], ["Fe", "2g", 0, 0, 0.2502], ["Ni", "1c", 0.5, 0.5, 0], ["Ni", "1d", 0.5, 0.5, 0.5], ["Ni", "2h", 0.5, 0.5, 0.2492], ["Ni", "4i", 0, 0.5, 0.1247], ["Ni", "4i", 0, 0.5, 0.373], ["Al", "1b", 0, 0, 0.5]], "relaxed_in": "r²SCAN", "starting_structure": "a calculated one from the Alexandria database"}, "values": {"magnetic_order": "ferromagnetic", "kind_of_order_is_decided_in_this_method": true, "net_moment_μB_per_formula_unit": 16.94, "magnetisation_T": 1.13, "site_moments_μB": {"Fe1": 3.19, "Fe2": 3.2, "Ni1": 0.8, "Ni2": 0.45, "Ni3": 0.77, "Ni4": 0.81, "Ni5": 0.62, "Al": -0.04}, "spin_polarisation_at_fermi_level_percent": -47, "list_of_orders": [{"order": "parallel spins", "energy_meV_per_magnetic_atom": 0}, {"order": "spins opposed in none of the Fe1–Fe1 pairs at 3.52 Å, none of the Fe1–Fe2 pairs at 3.52 Å and 1/6 of the Fe2–Fe2 pairs at 7.03 Å", "energy_meV_per_magnetic_atom": 8.2}, {"order": "spins opposed in 1/4 of the Fe1–Fe1 pairs at 3.52 Å, none of the Fe1–Fe2 pairs at 3.52 Å and 1/3 of the Fe2–Fe2 pairs at 7.03 Å", "energy_meV_per_magnetic_atom": 55}, {"order": "spins opposed in all of the Fe1–Fe1 pairs at 3.52 Å, none of the Fe1–Fe2 pairs at 3.52 Å and none of the Fe2–Fe2 pairs at 7.03 Å", "energy_meV_per_magnetic_atom": 101}]}, "ground_state": {"method": "r²SCAN", "program": "dft", "energy_above_hull_meV_per_atom": 0}, "notes_on_the_results": {"notes": ["By their coarse meshes of k-points, the list's energies can be several meV off.", "The polarisation is averaged over about 0.1 eV, and is negative since it favours the minority spin.", "This is the lowest state found from 16 collinear starts. The list's distances and energies, per magnetic atom, are from rougher runs with fewer k-points, on the structure relaxed from parallel spins. With the two compared states relaxed and with the full k-points, the best other state lies 8.9 meV per magnetic atom higher. The list leaves out further states, from +59 up. The atoms that count as magnetic here are all of the Fe and 11/12 of the Ni."]}}